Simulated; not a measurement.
{"formula": "(NH4)2CrF5·6H2O", "space_group": "P-3c1", "property": "band gap", "method": {"name": "HSE06, without phonons or spin–orbit coupling", "program": "dft", "known_error": "In our tests on 44 magnetic insulators of 3d metals, HSE06 missed the measured gap, mostly an edge of absorption, by 0.7 eV on average, and was usually too wide."}, "notes": ["Excitations within a partly filled d shell can absorb light far below this gap.", "The remaining notes are on the crystal's structure and ground state.", "r²SCAN+U+rVV10 can choose the wrong magnetic order, or give one to a crystal that really has none."], "caution": "The crystal's structure or ground state is in some doubt; see the notes after the results.", "values": {"band_gap_eV": 6.0, "gap_type": "direct", "valence_top_at": "M", "conduction_bottom_at": "M", "least_direct_gap_eV": 6.0, "sizes_of_the_largest_moments_within_atomic_spheres_μB": {"Cr": 2.49}}, "structure": {"cell": {"a": 6.799, "c": 13.342}, "sites": [["N", "4d", "1/3", "2/3", 0.1744], ["H", "4d", "1/3", "2/3", 0.0971], ["H", "12g", 0.115, 0.2564, 0.3452], ["H", "12g", 0.176, 0.4189, 0.9389], ["H", "12g", 0.2059, 0.5109, 0.2003], ["Cr", "2b", 0, 0, 0], ["O", "12g", 0.0744, 0.2631, 0.9116], ["F", "4d", "1/3", "2/3", 0.4701], ["F", "6f", 0.2683, 0, 0.25]], "relaxed_in": "r²SCAN+U+rVV10 (U = 1 eV on Cr)", "starting_structure": "a measured one from the Crystallography Open Database"}, "ground_state": {"method": "r²SCAN+U+rVV10", "program": "dft", "energy_above_hull_meV_per_atom": 4, "band_gap_eV": 4.29, "magnetic_order": "ferromagnetic", "kind_of_order_is_decided_in_this_method": false}, "notes_on_the_results": {"notes": ["Both edges belong to the majority spin.", "The valence bands are as high at Γ, to within 0.01 eV.", "The remaining notes are on the crystal's structure and ground state.", "Its volume ends 5% smaller than in the measured structure from which it began. The calculation leaves out thermal and zero-point expansion.", "The crystal's relaxation began in space group C2/c with 68 atoms in the primitive cell, and ended within 0.03 Å of the higher symmetry of space group P-3c1.", "The magnetic order is undecided, since the lowest states are too close to rank with confidence."]}, "run_times": {"this_property": ["HSE06 single point with band energies (68 atoms, 16 k-points, bands at 3 k-points, spin-polarised): 88 s on 16 vCPUs (Intel Xeon)."]}}